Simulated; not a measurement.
{"formula": "ScHf3Pt2", "space_group": "Pmc2_1", "property": "electric field gradients and quadrupole couplings", "method": {"name": "r²SCAN", "program": "dft", "known_error": "These runs use's own PAW data, which differ from the ground state's."}, "notes": ["The gradients are for atoms at rest. Vzz is the tensor's principal value of largest size. A coupling is the size of eQVzz/h, for the isotope's tabulated quadrupole moment Q (Stone, IAEA, INDC(NDS)-0833, 2021). A site's number counts its element's sites in the structure's order.", "Spin–orbit coupling is left out, which can move the gradients at and beside Hf and Pt. In our tests it moved some heavy elements' by next to nothing, and Bi's in Bi₂Se₃ by over half."], "caution": "Some of these results are doubtful; see the notes after them.", "values": {"sites": {"Sc": {"Vzz_1e21_V_per_m2": -2.08, "asymmetry": 0.12, "isotope": "45Sc", "quadrupole_coupling_size_MHz": 11.1, "highest_NQR_line_MHz": 2.36}, "Hf1": {"Vzz_1e21_V_per_m2": 14.7, "asymmetry": 0.03, "isotope": "177Hf", "quadrupole_coupling_size_MHz": 1202, "highest_NQR_line_MHz": 257}, "Hf2": {"Vzz_1e21_V_per_m2": 14.6, "asymmetry": 0.46, "isotope": "177Hf", "quadrupole_coupling_size_MHz": 1190, "highest_NQR_line_MHz": 249}, "Hf3": {"Vzz_1e21_V_per_m2": -13.2, "asymmetry": 0.18, "isotope": "177Hf", "quadrupole_coupling_size_MHz": 1073, "highest_NQR_line_MHz": 229}, "Pt1": {"Vzz_1e21_V_per_m2": 15.7, "asymmetry": 0.08, "Vzz_axis": "towards a neighbouring Hf"}, "Pt2": {"Vzz_1e21_V_per_m2": 18.8, "asymmetry": 0.53, "Vzz_axis": "along c (towards a neighbouring Hf)"}}}, "structure": {"cell": {"a": 4.569, "b": 8.095, "c": 6.563}, "sites": [["Sc", "2a", 0, 0.0678, 0], ["Hf", "2a", 0, 0.3315, 0.355], ["Hf", "2b", 0.5, 0.1656, 0.6702], ["Hf", "2b", 0.5, 0.4285, 0.021], ["Pt", "2a", 0, 0.3421, 0.7594], ["Pt", "2b", 0.5, 0.161, 0.2657]], "relaxed_in": "r²SCAN", "starting_structure": "a calculated one from the Alexandria database"}, "ground_state": {"method": "r²SCAN", "program": "dft", "energy_above_hull_meV_per_atom": 0, "magnetic_order": "none"}, "notes_on_the_results": {"notes": ["By Löwdin's projections in the DFT code, Pt1's d orbitals hold 8.78 electrons, and dxy + dx²−y² − (dxz + dyz)/2 − dz² is −0.02, with z along the axis of Vzz; Pt2's d orbitals hold 8.79 electrons, and dxy + dx²−y² − (dxz + dyz)/2 − dz² is −0.01, with z along the axis of Vzz. These counts move charge from anions to cations, so they compare only between sites with like neighbours, and to about 0.03 electron. A positive imbalance makes Vzz more positive, but uneven p orbitals, which aren't counted, often outweigh it.", "The gradient at Pt1 and Pt2 is what is left of large parts that cancel.", "At Sc, Hf1, Hf2 and Hf3, a coarser mesh of k-points may change the gradient by up to a quarter, or by 0.04 × 10²¹ V/m² where it is small.", "We haven't compared a gradient at Pt1 and Pt2 with measurement, so the known error doesn't cover it."]}, "run_times": {"this_property": ["r²SCAN single point with electric field gradients (12 atoms, 792 k-points): 5.0 min on 4 vCPUs (Intel Xeon).", "r²SCAN single point with electric field gradients on a coarser k-mesh as a check (12 atoms, 360 k-points): 3.5 min on 4 vCPUs (Intel Xeon).", "r²SCAN single point (12 atoms, 360 k-points): 3.0 min on 4 vCPUs (Intel Xeon).", "Together these used 46 vCPU-minutes."]}}